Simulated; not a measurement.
{"formula": "BaGaPO", "space_group": "P3m1", "property": "lattice thermal conductivity", "of": {"temperature_K": 300}, "method": {"name": "the phonons' Boltzmann equation with three-phonon, four-phonon and isotope scattering, and wave-like tunnelling between branches, on forces from r²SCAN", "program": "The DFT code, phono3py 4.13 and FourPhonon 1.3, with our own scripts for the force constants", "known_error": "In our test of r²SCAN near 300 K on 44 crystals that are bonded in three dimensions, it lay typically 13% above single crystals' measured values and 50% above polycrystals', and one in ten was off by a factor of 2."}, "notes": ["The crystal is taken as perfectly ordered, and any mixing of its elements on one kind of site, as in a solid solution, would usually lower the conductivity, and greatly if their masses differ widely.", "The conductivity is a mean over directions, for the perfect lattice as it is at 0 K, whether or not that survives to this temperature.", "The force constants were fitted to the forces in 150 randomly displaced supercells, with Born charges found by perturbation theory with r²SCAN.", "The strongest bonds set the cubic forces' share, which says little of a loosely held atom.", "The carriers' medians are weighted by the heat that each mode carries, and that of the free path needn't be the product of the other two. These medians follow whichever modes still carry the heat, so more scattering can raise them.", "Branches are counted from the lowest at each wavevector.", "The phonons' mesh has 3,971 wavevectors, and a listed mode's share of the heat is that of all its equivalent wavevectors together. The modes nearest Γ also stand for the longer waves that the mesh misses, so their shares, and those of the lowest frequencies, depend on the mesh.", "Tunnelling between branches is in the conductivity, and is left out of the shares of the heat and of the medians.", "Wavevectors q are in the reciprocal axes of the conventional cell.", "The remaining notes are on the crystal's structure and ground state.", "The gap in r²SCAN is typically 20 to 30% too narrow, by our tests."], "values": {"conductivity_W_per_m_K": 5.1, "conductivity_by_axis_W_per_m_K": {"a": 5.6, "b": 5.6, "c": 4.0}, "isotopically_pure_conductivity_W_per_m_K": 5.1, "conductivity_in_100_nm_grains_W_per_m_K": 3.4, "conductivity_by_axis_within_one_100_nm_grain_W_per_m_K": {"a": 4.1, "b": 4.1, "c": 2.1}, "frequency_below_which_heat_is_carried_in_100_nm_grains_cm-1": {"50%": 67, "90%": 164}, "percent_of_heat_by_the_lowest_three_branches_in_100_nm_grains": 67, "lattice_thermal_diffusivity_mm2_per_s": 3.0, "isochoric_heat_capacity_MJ_per_m3_K": 1.69, "heat_carriers": {"median_free_path_nm": 27, "median_speed_km_per_s": 2.3, "median_lifetime_ps": 11, "percent_of_heat_capacity_that_carries_half_the_heat": 1.9}, "frequency_below_which_heat_is_carried_cm-1": {"50%": 49, "90%": 146}, "percent_of_heat_by_frequency_cm-1": {"0 to 20": 14, "20 to 40": 25, "40 to 60": 21, "60 to 80": 11, "80 to 100": 6, "100 to 120": 7, "120 to 140": 6, "140 to 160": 4, "160 to 180": 3, "over 180": 5}, "percent_of_heat_by_branch": {"1": 24, "2": 28, "3": 25, "4": 6, "5": 8, "6": 5, "7 to 12": 4}, "modes_that_carry_the_most_heat": [{"branch": 3, "at": "q = (1/19, 0, 0)", "equivalent_wavevectors": 6, "frequency_cm-1": 26, "speed_km_per_s": 5.2, "lifetime_ps": 52, "percent_of_heat": 3.6}, {"branch": 2, "at": "q = (0, 1/19, 1/11)", "equivalent_wavevectors": 6, "frequency_cm-1": 16, "speed_km_per_s": 2.8, "lifetime_ps": 150, "percent_of_heat": 2.8}, {"branch": 1, "at": "q = (1/19, 0, 0)", "equivalent_wavevectors": 6, "frequency_cm-1": 13, "speed_km_per_s": 2.9, "lifetime_ps": 130, "percent_of_heat": 2.8}, {"branch": 2, "at": "q = (1/19, 0, 0)", "equivalent_wavevectors": 6, "frequency_cm-1": 13, "speed_km_per_s": 2.8, "lifetime_ps": 120, "percent_of_heat": 2.4}, {"branch": 1, "at": "q = (0, 1/19, 1/11)", "equivalent_wavevectors": 6, "frequency_cm-1": 14, "speed_km_per_s": 1.9, "lifetime_ps": 250, "percent_of_heat": 2.1}, {"branch": 3, "at": "q = (1/19, 0, 1/11)", "equivalent_wavevectors": 6, "frequency_cm-1": 31, "speed_km_per_s": 4.2, "lifetime_ps": 48, "percent_of_heat": 2.0}, {"branch": 3, "at": "q = (0, 0, 1/11)", "equivalent_wavevectors": 2, "frequency_cm-1": 22, "speed_km_per_s": 4.4, "lifetime_ps": 92, "percent_of_heat": 1.7}, {"branch": 1, "at": "q = (1/19, 0, 1/11)", "equivalent_wavevectors": 6, "frequency_cm-1": 17, "speed_km_per_s": 2.5, "lifetime_ps": 110, "percent_of_heat": 1.6}], "heat_capacity_weighted_anharmonic_linewidth_percent_of_frequency": 2.1, "cubic_forces_at_classical_thermal_displacements_percent_of_harmonic": 19, "four_phonon_percent_of_heat_carrying_phonons_scattering": 10, "tunnelling_percent_of_conductivity": 2}, "structure": {"cell": {"a": 4.032, "c": 6.189}, "sites": [["Ba", "1a", 0, 0, 0], ["Ga", "1b", "1/3", "2/3", 0.4628], ["P", "1c", "2/3", "1/3", 0.5901], ["O", "1b", "1/3", "2/3", 0.1622]], "relaxed_in": "r²SCAN", "starting_structure": "a calculated one from the Open Quantum Materials Database"}, "ground_state": {"method": "r²SCAN", "program": "dft", "energy_above_hull_meV_per_atom": 71, "magnetic_order": "none"}, "notes_on_the_results": {"notes": ["The conductivity would be 12% higher without four-phonon scattering, and 2% lower in the relaxation-time approximation.", "Our own correction for the longest sound waves, which phono3py's mesh samples poorly, gives 9% of the conductivity.", "The grains' walls are taken to scatter every phonon. The conductivity in grains includes 0.11 W/(m K) of tunnelling, which was calculated again with the walls' scattering added to the modes' widths. The values by axis within one grain include tunnelling.", "By the fitted force constants, the lowest optical mode at Γ is 89 cm⁻¹, moving the atoms mostly perpendicular to c, with 43% of its kinetic energy on Ga, 40% on Ba and 16% on P; and the lowest mode of the waves that double the cell, at L, is 42 cm⁻¹, moving the atoms mostly along c, with 84% of its kinetic energy on Ba. A mode can be low because its atoms are heavy, so these shares needn't show which atom is held most loosely.", "A separate calculation of its harmonic spectrum, by frozen waves, found no imaginary mode at its own wavevectors."]}, "run_times": {"this_property": ["Drawing of randomly displaced supercells: 1 s on 4 vCPUs (AMD EPYC).", "r²SCAN single point, 154 runs: from 6 s (16 atoms, 2×2×2 k-mesh) to 32 s (32 atoms, 12 k-points) on 4 vCPUs (Intel Xeon), summing to 34 min.", "r²SCAN DFPT permittivity and Born charges with their ground state (4 atoms, 240 k-points, 756-point k-mesh for the density and further k-points of its own for the field's response): 1.7 min on 4 vCPUs (Intel Xeon).", "phono3py and FourPhonon, phonon Boltzmann transport with three-phonon scattering and randomly sampled four-phonon processes, after a fit of force constants to given forces (4 atoms, 3,971 three-phonon q-points): 4.3 min on 16 vCPUs (AMD EPYC).", "Together these used 3.5 vCPU-hours."]}}